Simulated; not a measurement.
{"material": "amorphous SiO₂/largely crystalline HfO₂ with an oxide layer of U, at 3.6×10¹⁴ cations/cm²", "family": "thinner and thicker dipole layers between amorphous silica and largely crystalline hafnia", "design": {"dopant": "U", "codopant": null, "share": 50, "cations": 4}, "added_cations_1e14_per_cm2": {"U": 3.63}, "method": "Learned potentials made this structure. NEP89 quenched the two films, and PET-MAD relaxed them, and then, with every mass set to 25 u, melted the middle of the stack at 5000 K, held it at 3200 K for 4.5 ps, cooled it to 1400 K in 9 ps and then to 100 K, and relaxed it. r²SCAN at 500 eV (PAW, Γ point, dipole correction) then relaxed it for up to 12 steps, towards 0.12 eV/Å. Atoms tagged 0 stayed where the potentials put them, and those tagged 2 moved as one body. The undoped stacks' and crystalline oxides' values were calculated beforehand in the DFT code, with the same PAW files. A threshold shift is the vacuum step of a blank, which is the same stack with a layer of HfO₂, less this stack's. The blank's layer has as many cations as this one. What HSE06 adds to the blank is taken from a blank with eight. No cell was tested for whether bonds still join the silica to the hafnia.", "check_against_measurements": "At this dose the method failed its check. With La, Al and Y, mean shifts from the blank were 0.165 V off, where predicting no shift gives 0.166, though the three came out in the measured order. From the stack with no layer, which wasn't the check's zero, they were 0.05 V off. The measured values were interpolated or scaled from other doses, and the other elements and quantities are unchecked at this one. No measured shift was compared for U.", "limits": "There is no silicon channel, gate metal or fixed charge, and the layer was put at the interface by hand. The potentials have no explicit long-range electrostatics. PET-MAD's energies favour large dipoles more than r²SCAN's do, so it probably exaggerates differences between layers. The slab's free faces can set its gap. The melt's height is fixed by an assumed volume for each oxide, which the added thickness mostly repeats.", "note": "This is one small glass. Its step scatters from glass to glass by 0.6 to 1.2 V, depending on the layer, so only the mean of many is a prediction. A state's shares are as the DFT code divides it among the atoms, and another division would give other shares.", "zero_of_the_shifts": "The blank only adds HfO₂ to HfO₂, which should shift nothing, yet its vacuum step lies 0.21 ± 0.05 V from that of the stack with no layer, for an unknown cause. So the zero of these shifts is unsure by about that much, and those from the blank were mostly more negative than the measured ones.", "threshold_shift_of_all_cells_V": {"mean": -0.295, "standard_error": 0.068, "cells": 122, "mean_from_the_stack_with_no_layer": -0.094}, "r2SCAN": {"vacuum_step_hafnia_less_silica_eV": -0.359, "slab_gap_eV": 0.792, "highest_filled_state_shares": {"O": 0.95, "Si": 0.0, "Hf": 0.05, "U": 0.0}, "lowest_empty_state_shares": {"O": 0.09, "Si": 0.0, "Hf": 0.0, "U": 0.91}, "threshold_shift_V": -1.302, "largest_force_left_eV_per_angstrom": 0.09, "dopants": {"U": {"effective_coordination_number": 4.37, "oxygen_bond_angstrom": 2.009, "share_of_its_oxygens_on_Si": 0.32, "share_of_its_oxygens_on_Hf": 0.58}}, "Si_O_Si_bridges": 41, "oxygens_on_one_Si": 14, "O_O_bonds": 0}, "structure_from_the_learned_potentials": {"cell_angstrom": [10.5, 10.5, 29.0], "elements": "O Si O O O O Si O O O Si O O O Si O O Si O Si O Si O O O Si O Si Si O Si Si O O O O Si O O O O O Si O O O O O Si Si Si Si O O O O O O O O Si O O Si Si Si O O Si O Si O O Hf O Hf Hf Hf Hf O Hf O Hf Hf O O Hf O Hf O Hf O Hf O O Hf O O O Hf O Hf O O O O O O O O O O Hf O O O O O O O O O O O Hf Hf Hf O Hf O O Hf O O O O Hf O Hf O Hf O O O O O O U O O U O U O O O U O O O", "tags": "0101000010011010010001010111010000100011110111101101010110111110100100111122112212211212121122221111122122211221212221111222122111121211122221211111111111111111", "positions_angstrom": [[2.121, 7.28, 5.46], [5.948, 8.402, 10.219], [10.264, 1.556, 8.195], [0.477, 9.703, 16.226], [2.691, 8.242, 7.949], [8.355, 8.876, 7.015], [4.831, 10.38, 6.344], [0.05, 10.174, 6.234], [7.262, 0.77, 13.448], [6.27, 8.581, 8.582], [0.687, 0.964, 6.971], [2.325, 9.392, 11.404], [1.47, 2.903, 10.193], [10.127, 7.461, 5.831], [1.211, 8.227, 11.369], [0.096, 8.623, 8.247], [5.405, 4.219, 6.61], [4.7, 5.558, 10.313], [1.073, 3.748, 7.8], [0.381, 2.865, 8.954], [3.674, 9.359, 5.765], [3.103, 0.533, 14.303], [3.021, 3.514, 5.937], [1.407, 7.262, 12.635], [0.8, 4.905, 5.476], [6.709, 4.295, 12.364], [8.166, 3.938, 11.635], [0.213, 0.184, 14.902], [0.868, 6.426, 6.044], [5.58, 4.577, 11.244], [1.425, 3.586, 6.225], [3.498, 0.993, 8.566], [4.831, 1.484, 5.87], [4.603, 10.494, 7.936], [8.041, 0.615, 17.135], [6.742, 6.724, 6.853], [9.913, 8.779, 6.785], [4.023, 2.496, 8.168], [3.379, 0.878, 10.156], [3.128, 5.048, 10.372], [3.014, 1.72, 15.411], [8.889, 6.24, 10.523], [6.857, 8.356, 7.097], [9.028, 7.282, 12.968], [7.102, 5.699, 13.091], [9.581, 3.72, 9.481], [7.423, 8.343, 10.952], [1.055, 6.288, 7.662], [8.437, 6.067, 13.873], [8.828, 7.655, 11.369], [1.317, 7.613, 8.552], [7.51, 0.888, 18.723], [0.813, 2.128, 5.822], [10.132, 8.633, 11.174], [2.126, 0.716, 7.714], [3.777, 0.566, 12.815], [2.848, 6.407, 14.669], [6.137, 9.443, 6.101], [8.105, 6.651, 15.35], [1.518, 7.294, 10.084], [3.671, 10.315, 11.354], [0.367, 4.882, 11.383], [10.101, 1.637, 15.165], [5.452, 5.758, 7.223], [9.335, 4.682, 10.758], [3.242, 7.932, 6.432], [4.287, 6.706, 6.616], [5.063, 9.608, 10.886], [4.372, 2.923, 6.625], [5.309, 5.519, 8.83], [1.897, 4.22, 11.098], [5.01, 7.124, 10.656], [1.545, 0.073, 14.006], [5.059, 3.415, 18.649], [2.514, 3.395, 21.519], [4.264, 4.81, 22.005], [2.392, 5.844, 19.299], [9.719, 3.551, 19.279], [4.264, 10.057, 22.018], [6.018, 5.922, 21.724], [5.837, 8.453, 19.329], [9.513, 3.392, 21.523], [0.764, 4.807, 22.005], [2.533, 8.943, 19.434], [6.132, 3.384, 13.543], [2.514, 0.67, 21.722], [9.828, 8.199, 19.571], [4.263, 8.683, 23.49], [2.342, 3.131, 16.892], [7.76, 3.434, 23.477], [9.32, 8.281, 15.789], [4.302, 9.868, 19.911], [9.515, 2.141, 23.107], [2.513, 8.644, 21.535], [4.26, 3.438, 23.476], [0.765, 10.055, 22.018], [5.726, 1.488, 15.796], [3.877, 7.506, 16.637], [7.503, 10.026, 19.636], [7.816, 5.903, 18.253], [9.449, 9.857, 14.343], [7.766, 4.807, 22.008], [0.763, 6.242, 23.536], [5.584, 9.502, 17.59], [4.264, 0.998, 23.535], [6.011, 3.397, 21.521], [6.011, 8.645, 21.535], [0.839, 4.552, 19.905], [4.12, 4.717, 19.811], [0.764, 0.997, 23.536], [0.767, 3.436, 23.476], [8.123, 4.73, 19.833], [2.514, 7.388, 23.114], [3.462, 2.033, 18.277], [7.769, 6.241, 23.538], [9.514, 0.664, 21.727], [6.016, 0.67, 21.724], [1.23, 4.022, 15.286], [3.907, 7.39, 19.405], [4.368, 3.673, 16.737], [0.628, 9.753, 19.807], [9.515, 5.92, 21.72], [9.512, 8.641, 21.533], [4.264, 6.243, 23.534], [9.829, 3.551, 15.953], [7.762, 10.055, 22.02], [6.014, 2.145, 23.105], [9.336, 4.743, 17.53], [5.985, 3.718, 15.56], [0.874, 7.134, 20.02], [0.404, 2.776, 17.56], [2.515, 2.146, 23.104], [7.709, 7.401, 19.667], [2.513, 5.922, 21.72], [6.562, 4.342, 17.659], [2.29, 4.948, 17.609], [4.451, 0.565, 17.18], [7.764, 0.996, 23.54], [9.516, 7.388, 23.114], [0.764, 8.683, 23.49], [6.016, 7.39, 23.116], [5.597, 5.638, 15.296], [7.759, 8.682, 23.491], [9.588, 4.933, 14.157], [5.491, 8.103, 13.966], [6.004, 1.543, 18.557], [3.774, 9.85, 15.24], [7.642, 0.755, 15.187], [9.256, 7.661, 17.669], [2.785, 9.912, 17.621], [2.276, 8.378, 16.159], [2.32, 4.157, 12.659], [1.328, 5.629, 13.91], [8.586, 1.928, 19.257], [0.46, 7.192, 15.235], [7.922, 3.029, 15.596], [5.84, 7.598, 15.663], [7.44, 9.115, 15.634], [6.252, 7.073, 17.585], [1.697, 7.638, 17.887]]}, "structure_after_r2SCAN": {"cell_angstrom": [10.5, 10.5, 29.0], "elements": "O Si O O O O Si O O O Si O O O Si O O Si O Si O Si O O O Si O Si Si O Si Si O O O O Si O O O O O Si O O O O O Si Si Si Si O O O O O O O O Si O O Si Si Si O O Si O Si O O Hf O Hf Hf Hf Hf O Hf O Hf Hf O O Hf O Hf O Hf O Hf O O Hf O O O Hf O Hf O O O O O O O O O O Hf O O O O O O O O O O O Hf Hf Hf O Hf O O Hf O O O O Hf O Hf O Hf O O O O O O U O O U O U O O O U O O O", "tags": "0101000010011010010001010111010000100011110111101101010110111110100100111122112212211212121122221111122122211221212221111222122111121211122221211111111111111111", "positions_angstrom": [[2.121, 7.28, 5.46], [5.973, 8.375, 10.218], [10.264, 1.556, 8.195], [0.492, 9.594, 16.125], [2.691, 8.242, 7.949], [8.355, 8.876, 7.015], [4.831, 10.38, 6.344], [0.05, 10.174, 6.234], [7.322, 0.705, 13.316], [6.27, 8.581, 8.582], [0.687, 0.964, 6.971], [2.358, 9.352, 11.393], [1.482, 2.865, 10.174], [10.127, 7.461, 5.831], [1.241, 8.186, 11.379], [0.096, 8.623, 8.247], [5.405, 4.219, 6.61], [4.72, 5.537, 10.316], [1.073, 3.748, 7.8], [0.381, 2.865, 8.954], [3.674, 9.359, 5.765], [3.18, 0.439, 14.248], [3.021, 3.514, 5.937], [1.463, 7.212, 12.63], [0.8, 4.905, 5.476], [6.73, 4.2, 12.315], [8.196, 3.853, 11.598], [0.265, 0.099, 14.816], [0.868, 6.426, 6.044], [5.601, 4.524, 11.208], [1.425, 3.586, 6.225], [3.498, 0.993, 8.566], [4.831, 1.484, 5.87], [4.603, 10.494, 7.936], [8.129, 0.452, 17.011], [6.742, 6.724, 6.853], [9.913, 8.779, 6.785], [4.023, 2.496, 8.168], [3.374, 0.86, 10.15], [3.145, 5.034, 10.368], [3.089, 1.569, 15.41], [8.926, 6.213, 10.587], [6.857, 8.356, 7.097], [9.016, 7.251, 13.027], [7.146, 5.597, 13.041], [9.604, 3.745, 9.465], [7.448, 8.314, 10.959], [1.055, 6.288, 7.662], [8.456, 5.957, 13.854], [8.845, 7.634, 11.415], [1.317, 7.613, 8.552], [7.603, 0.828, 18.564], [0.813, 2.128, 5.822], [10.156, 8.598, 11.23], [2.126, 0.716, 7.714], [3.829, 0.556, 12.764], [2.89, 6.211, 14.567], [6.137, 9.443, 6.101], [8.136, 6.488, 15.353], [1.512, 7.268, 10.078], [3.695, 10.285, 11.321], [0.406, 4.831, 11.403], [10.172, 1.552, 15.083], [5.452, 5.758, 7.223], [9.364, 4.65, 10.775], [3.242, 7.932, 6.432], [4.287, 6.706, 6.616], [5.086, 9.588, 10.857], [4.372, 2.923, 6.625], [5.309, 5.519, 8.83], [1.936, 4.167, 11.073], [5.044, 7.096, 10.674], [1.621, -0.028, 13.959], [5.141, 3.369, 18.631], [2.53, 3.451, 21.348], [4.28, 4.865, 21.834], [2.436, 5.837, 19.145], [9.745, 3.553, 19.173], [4.28, 10.112, 21.848], [6.034, 5.977, 21.554], [5.845, 8.396, 19.196], [9.529, 3.448, 21.352], [0.78, 4.863, 21.834], [2.532, 8.948, 19.284], [6.16, 3.268, 13.472], [2.53, 0.725, 21.552], [9.822, 8.246, 19.421], [4.279, 8.739, 23.32], [2.407, 3.034, 16.868], [7.776, 3.49, 23.307], [9.347, 8.183, 15.628], [4.311, 9.899, 19.702], [9.531, 2.197, 22.936], [2.529, 8.699, 21.364], [4.276, 3.493, 23.305], [0.781, 10.111, 21.848], [5.789, 1.343, 15.672], [3.872, 7.391, 16.495], [7.597, 10.001, 19.512], [7.856, 5.878, 18.08], [9.52, 9.784, 14.205], [7.782, 4.863, 21.838], [0.78, 6.297, 23.365], [5.646, 9.431, 17.448], [4.28, 1.054, 23.365], [6.027, 3.453, 21.35], [6.028, 8.7, 21.365], [0.845, 4.626, 19.739], [4.17, 4.749, 19.658], [0.781, 1.053, 23.366], [0.783, 3.492, 23.305], [8.145, 4.742, 19.677], [2.53, 7.444, 22.944], [3.517, 1.994, 18.296], [7.786, 6.297, 23.368], [9.53, 0.72, 21.557], [6.032, 0.726, 21.554], [1.29, 3.927, 15.212], [3.927, 7.404, 19.25], [4.444, 3.495, 16.678], [0.643, 9.792, 19.605], [9.531, 5.975, 21.55], [9.528, 8.697, 21.363], [4.28, 6.298, 23.364], [9.885, 3.448, 15.887], [7.779, 10.111, 21.85], [6.03, 2.201, 22.935], [9.38, 4.698, 17.392], [6.031, 3.607, 15.503], [0.94, 7.233, 19.795], [0.455, 2.717, 17.49], [2.531, 2.202, 22.934], [7.72, 7.382, 19.494], [2.529, 5.977, 21.549], [6.597, 4.284, 17.557], [2.391, 4.866, 17.491], [4.536, 0.534, 17.178], [7.78, 1.052, 23.37], [9.532, 7.443, 22.944], [0.78, 8.738, 23.32], [6.032, 7.446, 22.945], [5.632, 5.516, 15.193], [7.775, 8.737, 23.321], [9.632, 4.834, 14.071], [5.483, 7.873, 13.824], [6.09, 1.479, 18.419], [3.851, 9.681, 15.066], [7.694, 0.659, 15.05], [9.286, 7.66, 17.516], [2.836, 9.86, 17.436], [2.328, 8.327, 15.994], [2.371, 4.043, 12.624], [1.335, 5.51, 13.842], [8.63, 1.925, 19.07], [0.506, 7.058, 15.158], [7.974, 2.924, 15.519], [5.853, 7.493, 15.536], [7.464, 8.998, 15.38], [6.238, 7.002, 17.455], [1.754, 7.561, 17.668]]}, "run_times": ["melt and quench of 2 cells with the learned potential PET-MAD, 64 runs (160 atoms): 1,976 to 4,891 s each on 4 vCPUs (AMD EPYC, Intel Xeon).", "r²SCAN relaxation, 128 runs (160 atoms): 357 to 4,882 s each on 16 vCPUs (AMD EPYC, Intel Xeon).", "HSE06 single point, 4 runs (160 atoms): 571 to 777 s each on 16 vCPUs (AMD EPYC)."]}